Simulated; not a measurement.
{"film": "MoSi2", "face": "tetragonal MoSi₂(112)", "precursor": "MoH2Cp2", "co_reactants": ["Si3H8"], "abbreviations": {"CpH": "cyclopentadiene, C5H6", "Cp": "cyclopentadienyl, C5H5"}, "about": "A calculated cycle of thermal atomic layer deposition (ALD), in growth on one face of the film itself, so it says nothing of nucleation on another material. Its values are calculated, and use a measurement only where they say so. The precursor and the process may never have been tried, and volatility wasn't calculated. * marks an adsorbed species, (g) a gas and (s) a solid. Formulas show which atoms are joined, and no multiple bonds.", "caveat": "In rev-vdW-DF2's tests of this slab with Cl, CO and an adatom, a finer k-mesh than the energies' moved an energy of adsorption by up to 0.02 eV (1.8%), a wider cell (where the site was the same) by 0.03 eV (2.3%), and more held layers by 0.09 eV (7.4%), where the percentages are of those energies' mean size. Its outer atoms shift off their symmetric places, in patterns that lie within 0.02 eV a cell of one another. The film is taken to be this form of the crystal, though it may grow in another, or be amorphous.", "series": ["Thermal ALD on tetragonal MoSi₂(112) with Si3H8, in which the metal's precursor changes", "Thermal ALD on tetragonal MoSi₂(112) from MoH2Cp2, in which the co-reactant changes", "Thermal ALD from MoH2Cp2 and Si3H8, in which the film or its face changes"], "conditions": "MoH2Cp2 at 10 Pa for 2 s, then Si3H8 at 100 Pa for 10 s, each followed by 5 s in vacuum.", "method": {"slab": "The slab was cut from the crystal at rev-vdW-DF2's lattice (a = 3.215, c = 7.867 Å), and is 8.3 Å thick, with its lowest 57% of atoms held and Si outermost. In rev-vdW-DF2 it had the lowest surface energy of 19 endings of 9 low-index faces that aren't polar, each in its smallest cell, at chemical potentials midway between those of the film's equilibria with its two neighbouring solids.", "dft": "Plane-wave PAW DFT in our DFT code. Each adsorbed fragment and each step was calculated alone on a slab about 11 to 14 Å wide. Learned potentials proposed poses and paths, and rev-vdW-DF2 gave the structures and the adsorbates' harmonic vibrations. r²SCAN+rVV10, optB88-vdW and RPBE are single points on those. optB88-vdW is close kin to rev-vdW-DF2, so their agreement shows little. RPBE has no dispersion, and can leave a molecule unbound on those structures, which acts as a false barrier to its landing, so its kinetics means little for bulky precursors.", "network": "The steps were listed by rule: the loss of each ligand, the scissions of small fragments, chosen transfers of H and of ligands, and the ways to volatile products. A step outside that list may be faster. A metal complex or silane that any of our cycles doses is taken only in the pose in which it lands, even where a step makes it on the face. Some have a form that is lower by 0.2 to about 2 eV, so such a step can be far too slow. A larger ligand breaks down only by the one or two routes that a rough search with the learned potential PET-MAD found easiest, and takes H in one order. That choice matters: for one Ru precursor, adding other cycles' carbon fragments cut the growth 7 to 600 times, and the precursor's own deposition thousands of times.", "rates": "Harmonic transition-state theory, on the adsorbates' own modes less a saddle's lowest, with those under 50 cm⁻¹ raised to that, and ideal gases with their full entropy. There's no tunnelling, and equivalent paths count once. Diffusion and a molecule's landing in its adsorbed state are assumed to have no barrier. An atom joins or leaves a solid, with no barrier, as a bare adatom. On a flat face a lone one usually lies well above the solid, so the last ligand may leave more easily at a real step or island. A metal atom can also do so with one of the face's O, as at a kink, and in a further run with one halogen. Either can give etching, which may or may not be real. Where DFT's layers of a compound film's own elements, or of Al or Zn, gather into islands, atoms also pass straight between those and the solids, which can speed etching as well as growth, though a step's values are a lone adatom's. Other atoms first have to leave theirs.", "simulation": "Our own mean-field rate equations, with 15 sites a nm² and nothing fitted to measurements, ran from the clean face for up to 100 cycles. Residues can go on building up for thousands, so even a growth that isn't marked as still changing may later fall, or stop. By-products never return, one with a metal, Si or B but no C or H leaves no faster than its vapour pressure in that functional allows (where it isn't also a reactant, and the calculated solids and 100 Pa of O2 can make it up; RPBE's is often many powers of ten above the others', and can give false etching), and the face keeps its structure. In a cycle, residues stay on top and block the face, and a solid that their chemical potentials favour is only noted. The precursor was also run by itself, on the steps that all its cycles on this face share, and once more with its metal's carbides, nitrides, oxides and phosphides free to grow and one atomic layer of the film within reach. Any carbon of its own can also become graphite, with no barrier, in a third such run, and in no other. In those three its own O, and its N except on a nitride, are crowded as its other fragments are. No other solid has a surface of its own, so the model can miss the growth of an oxide that ends a real window. The cycles ended sooner only where they repeated exactly, or were very slow to integrate. Any others are marked as still changing if their deposit varied by over 5% plus 0.005 atoms a nm² in the last 30, unless they swing. A swing's mean can depend on the time steps. The metal and each calculated compound of the film's two elements can grow, with no barrier to nucleation or to mixing, though a bare metal atom reaches a compound only through its pure solid, and one atomic layer of the earlier film can react in each cycle, or in the whole of a reactant's run by itself. Many windows rest on that depth. Si or B that nothing takes up stays adsorbed, so its dose limits itself by assumption. Bare foreign adatoms that are under 1e-20 a site name no solid, unless the face also holds islands of them, or bare carbon chains.", "crowding": "A fragment's binding weakens as in DFT's layers of it, or of one with the same two or more atoms other than H, and steeply beyond the densest, which a small cell can make too sharp for a large ligand. Any other, and NH3, is raised by the layer's spreading pressure times its van der Waals footprint, and if it's volatile by at most its binding. Any attraction in DFT's layers is left out, unless single atoms gather into islands. A gas with a calculated vapour pressure counts as volatile above 1e-4 Pa, a sharp switch that can itself start or stop the growth. Only this cycle's own layers lend their curves, so another cycle on this face may crowd the same fragment differently. A molecule that may lie on top of the layer takes almost no room, so one that evaporates slowly can pile up past a layer. A metal complex's saddle is raised as its reactants are, and any other by the mean of its two sides. There are no hydrogen bonds between unlike species, so NH3 and H2O are hindered too much. In 5678 of our rev-vdW-DF2 calculations of a fragment or a saddle in a layer of another, made after this rule was chosen, the mean rise was 0.52 eV, and 0.80 eV by this rule, whose mean error was 0.50 eV (77% of the rises' mean size). 40% of those layers were of O, CO, Cl or F, and 75% on pure metals. A full layer can jam, since a step's products need their whole size in it, which can give a false lack of growth. Growth can be very sensitive to those sizes: making one residue 7% smaller cut one cycle's a hundredfold, and giving fragments that differ only in H their own sizes, in place of one, moved some onsets by over 200 K, in several functionals alike. The model also assumes that H crowds only H, that bare metal atoms crowd only each other, that a co-reactant's own O, N, halogen, Si, B, Al or Zn species crowd only each other (but for O beside a halide or oxide precursor), and that all the rest crowd each other. In DFT's layers those groups do crowd each other. The assumption stands in for a real layer's defects and for reactions on top of it, so the groups' amounts can add up to more than a real face holds. One further run has a single group. Where a layer was calculated in two cells, and its lone fragment binds more strongly in the wider one than in the narrower, that gain is left out, as is any smaller repulsion."}, "checks_against_measurements": ["This model missed our pass mark against published processes (70% of each outcome right, and temperatures within 50 K, better than guessing their median and 75% in order). So did an earlier version, whose cases guided its changes. It ran at its own doses, on flat faces, and is fitted to no case, but wasn't built blind to any. Growth counted, self-limited or not, at any temperature that the paper tried, unless one foreign solid stayed favoured. The figures are rev-vdW-DF2's. Its new cases are too few for a pass. Of 6 processes that grew the metal, it grew it in 3, but all of those are just old cases with one more dose. In 6 that grew an oxide or a nitride, it grew no metal, but nothing else either. For 7 precursors, its temperatures of decomposition were a mean 219 K from the published ones (42% of the absolute temperature; +162 K with its sign), or 120 K (23%; +40 K) if their carbon can become graphite, against 85 K for guessing their median. Many of the published ones are only upper bounds, and one is disputed. On the old cases, which are no test of the changes, it grew the metal in 19 of the 24 that did (RPBE in 4, and rev-vdW-DF2 in 2 if every adsorbate crowds every other), and wrongly in 3 of the 11 that didn't. It was off by 78 K (16%; +58 K) in 18 lowest reported temperatures of growth, against 47 K for guessing, and by 267 K (50%; +255 K) in 8 of decomposition, or 126 K (24%; +37 K) with graphite, against 86 K. Temperatures outside 50 to 650 °C count as those ends, and without graphite 9 of the 15 precursors didn't decompose below 650 °C. Most of the processes that grew the metal burn the ligands of Ru, Rh or Ir, and none confirms the model's growth from a chloride, or of a silicide or an aluminide.", "Against the tabulated enthalpies of 26 whole reactions of 12 precursors (halides, carbonyls and RuO₄), for each molecule of precursor, the mean absolute error was 1.57 eV (47% of the mean size) in rev-vdW-DF2, 1.59 (47%) in r²SCAN+rVV10, 1.94 (57%) in optB88-vdW and 1.76 (52%) in RPBE. Every one was too far uphill in every method, so the methods' spread doesn't show this error. VASP repeated three of them in all but RPBE, and was a further 0.05 to 0.36 eV uphill (2% to 13% of the error). In rev-vdW-DF2, 93 differences between them of over 0.3 eV (5.1 on average) were 15% off, and 95% had the right sign. So rev-vdW-DF2 missed our pass mark (0.5 eV and 15%). For 3 that burn two precursors' ligands, the mean absolute error was 5.53 eV (8.9% of the mean size) in rev-vdW-DF2, 4.46 (7.1%) in r²SCAN+rVV10, 5.67 (9.1%) in optB88-vdW and 4.88 (7.8%) in RPBE. So rev-vdW-DF2 missed our pass mark (the same).", "Against 15 barriers of small molecules on Ru, Rh, Ir and NiAl, derived from measurements (three are those of functionals that match molecular beams, one of them RPBE), the mean absolute error was 0.41 eV (46% of the mean size) in rev-vdW-DF2, 0.50 (55%) in r²SCAN+rVV10, 0.35 (39%) in optB88-vdW and 0.16 (18%) in RPBE. On average rev-vdW-DF2 put the 7 from the gas 0.56 eV (77%) too low, the 5 splittings on the surface 0.29 eV (31%) too low and the 3 recombinations 0.28 eV (22%) too high. In rev-vdW-DF2, 29 differences between them of over 0.2 eV (0.87 on average) were 58% off, and 86% had the right sign. So rev-vdW-DF2 missed our pass mark (0.2 eV and 25%, with differences under 50% off and 85% right in sign). RPBE met it. Trends between faces are barely tested. No measured case had a halogen, a precursor or a large ligand, or was on Mo or a silicide.", "Against 9 binding energies of H, O and small molecules on Ru, Rh and Ir, derived from measurements, the mean absolute error was 0.33 eV (29% of the mean size) in rev-vdW-DF2, 0.49 (43%) in r²SCAN+rVV10, 0.33 (29%) in optB88-vdW and 0.29 (25%) in RPBE. In rev-vdW-DF2, all of them were too strong. RPBE's error is mostly that of NH₃ and two alkanes, which it binds too weakly or not at all. In rev-vdW-DF2, 7 differences between them of over 0.2 eV (0.61 on average) were 25% off, and 100% had the right sign. So rev-vdW-DF2 missed our pass mark (0.2 eV and 25%, with differences under 50% off and 85% right in sign). Trends between faces are barely tested. No measured case had a halogen, a precursor or a large ligand, or was on Mo or a compound."], "this_network": {"fragments": 62, "steps": {"with a saddle": 83, "with no saddle on their lowest proposed path": 3, "with an estimated top": 3}, "layers": 12}, "how_steps_are_given": "Each functional's list is the reaction energy and the barrier (electronic, in eV), and log10 of the rate constant per second at 200, 300 and 400 °C. All are for the bare face, and count from reactants that lie apart, so crowding changes them. A rate is the constant times each reactant's coverage, and a landing's is for one site at its dose's pressure. The bonds and the prefactor are rev-vdW-DF2's, and the prefactor goes with the electronic barrier at 300 °C. The lists of fastest steps rank only scissions, chosen transfers and desorption, and not additions or most other reverse steps, which may be faster.", "cycle": {"simulation": "rev-vdW-DF2's at 650 °C", "outcome": "self-limited growth, with solid SiC favoured", "its last cycle's balance for each Mo atom, to two figures, without traces but with side reactions, which an endless supply of gas can make huge": "MoH2Cp2(g) + 0.67 Si3H8(g) → MoSi2(s) + 0.67 CpH(g) + 3.3 C2H2(g) + 3.3 H2(g)", "route": "One closed route along that cycle's net flows, for one unit of MoSi2. Others run beside it, so its net reaction needn't be the balance.", "net": {"reaction": "MoH2Cp2(g) + 2/3 Si3H8(g) → MoSi2(s) + CpH(g) + 5/2 C2H2(g) + 19/6 H2(g)", "electronic energy, and free energy at 200, 300 and 400 °C with each gas at 1 bar, in eV": {"rev-vdW-DF2": [3.55, 0.01, -0.66, -1.34], "r²SCAN+rVV10": [3.9, 0.36, -0.31, -0.99], "optB88-vdW": [3.76, 0.22, -0.45, -1.13], "RPBE": [3.19, -0.35, -1.02, -1.7]}, "agreement": "The functionals agree on the sign at 300 °C, where they differ by up to 0.71 eV, or 116% of its mean size.", "by_other_methods": {"about": "Enthalpy at 298 K, partly from measurement. The gases and the solid's free atoms are in each method, in Gaussians, with rev-vdW-DF2's vibrations. The atoms condense by their elements' measured enthalpies of sublimation (CRC Handbook, 2000), and a compound forms from its elements in rev-vdW-DF2. It has no spin–orbit coupling, whose lowering of a heavy atom would put deposition further downhill. No rate or simulation uses it. Against the tabulated enthalpies of 12 reductions of gaseous halides and oxides by H₂, the mean absolute error was 0.46 eV (20% of the mean size) in ωB97M-V, 0.55 (23%) in ωB97M(2) and 0.35 (15%) in CCSD(T). So ωB97M-V missed our pass mark (0.5 eV and 15%). On the 26 reactions by which the slabs' methods were checked, the mean absolute error was 0.72 eV (21% of the mean size) in ωB97M-V, 0.85 (25%) in ωB97M(2) and 0.32 (9.4%) in CCSD(T). On the 3 that burn ligands, the mean absolute error was 1.68 eV (2.7% of the mean size) in ωB97M-V, 1.68 (2.7%) in ωB97M(2) and 0.32 (2.1%) in CCSD(T) (on the 1 that gave a value). No scored case had Rh or Ir.", "enthalpy_at_25_°C_eV": {"CCSD(T)": 2.34, "ωB97M-V": 2.45, "ωB97M(2)": 2.93}}}, "doses": [{"dose": "MoH2Cp2", "sum": "MoH2Cp2(g) → Mo(cyclo[CCHCHCHCH])* + CpH(g) + H2(g)", "steps": [{"step": "MoH2Cp2(g) → MoH2Cp2*", "rev-vdW-DF2": [-1.34, 0.0, 3.7, 3.7, 3.7], "r²SCAN+rVV10": [-1.46, 0.0, 3.7, 3.7, 3.7], "optB88-vdW": [-1.41, 0.0, 3.7, 3.7, 3.7], "RPBE": [-0.1, 0.0, -0.4, -0.4, -0.3]}, {"step": "MoH2Cp2* → MoHCp2* + H*", "rev-vdW-DF2": [-0.91, 0.37, 9.5, 10.1, 10.6], "r²SCAN+rVV10": [-1.05, 0.4, 9.2, 9.9, 10.3], "optB88-vdW": [-0.89, 0.42, 9.0, 9.7, 10.2], "RPBE": [-0.46, 0.55, 7.6, 8.5, 9.2], "bonds_at_the_saddle": "Mo–H 2.12 Å", "log10_prefactor": 13.4}, {"step": "MoHCp2* → MoCp2* + H*", "rev-vdW-DF2": [-0.37, 0.35, 10.4, 11.0, 11.5], "r²SCAN+rVV10": [-0.46, 0.35, 10.4, 11.0, 11.4], "optB88-vdW": [-0.42, 0.36, 10.3, 11.0, 11.4], "RPBE": [-0.48, 0.31, 10.8, 11.4, 11.8], "bonds_at_the_saddle": "Mo–H 2.54 Å", "log10_prefactor": 14.1}, {"step": "MoCp2* → Mo(Cp)* + (Cp)*", "rev-vdW-DF2": [-1.89, 0.35, 9.7, 10.3, 10.8], "r²SCAN+rVV10": [-1.99, 0.41, 9.1, 9.8, 10.3], "optB88-vdW": [-1.82, 0.35, 9.7, 10.4, 10.8], "RPBE": [-2.09, 0.25, 10.8, 11.2, 11.5], "bonds_at_the_saddle": "Mo–C 2.69 Å", "log10_prefactor": 13.4}, {"step": "Mo(Cp)* → Mo(cyclo[CCHCHCHCH])* + H*", "rev-vdW-DF2": [0.13, 2.1, -8.1, -4.4, -1.9], "r²SCAN+rVV10": [0.09, 2.23, -9.4, -5.6, -2.8], "optB88-vdW": [0.12, 2.16, -8.7, -5.0, -2.3], "RPBE": [0.18, 2.22, -9.4, -5.5, -2.8], "bonds_at_the_saddle": "C–H 1.75 Å", "log10_prefactor": 14.0}, {"step": "(Cp)* + H* → CpH*", "rev-vdW-DF2": [-0.27, 0.92, 4.2, 5.9, 7.1], "r²SCAN+rVV10": [-0.23, 1.03, 3.1, 5.0, 6.3], "optB88-vdW": [-0.24, 0.97, 3.8, 5.5, 6.7], "RPBE": [-0.26, 0.83, 5.2, 6.7, 7.8], "bonds_at_the_saddle": "C–H 1.63 Å", "log10_prefactor": 14.0}, {"step": "CpH* → CpH(g)", "rev-vdW-DF2": [1.83, 1.83, -0.4, 2.9, 5.1], "r²SCAN+rVV10": [1.97, 1.97, -1.8, 1.7, 4.1], "optB88-vdW": [1.85, 1.85, -0.6, 2.7, 5.0], "RPBE": [0.84, 0.84, 10.2, 11.6, 12.5], "log10_prefactor": 19.0}, {"step": "2 H* → H2*", "rev-vdW-DF2": [0.98, 1.68, -3.9, -0.9, 1.2], "r²SCAN+rVV10": [1.19, 1.86, -5.8, -2.5, -0.1], "optB88-vdW": [1.0, 1.76, -4.7, -1.6, 0.6], "RPBE": [0.97, 1.75, -4.6, -1.5, 0.7], "bonds_at_the_saddle": "H–H 0.95 Å", "log10_prefactor": 13.8}, {"step": "H2* → H2(g)", "rev-vdW-DF2": [0.06, 0.06, 11.5, 11.4, 11.4], "r²SCAN+rVV10": [0.06, 0.06, 11.5, 11.5, 11.4], "optB88-vdW": [0.08, 0.08, 11.3, 11.3, 11.2], "RPBE": [-0.02, 0.0, 12.3, 12.1, 12.0], "log10_prefactor": 12.0}]}, {"dose": "Si3H8", "sum": "Mo(cyclo[CCHCHCHCH])* + 2/3 Si3H8(g) → MoSi2(s) + 5/2 C2H2(g) + 13/6 H2(g)", "steps": [{"step": "Mo(cyclo[CCHCHCHCH])* → Mo* + cyclo[CCHCHCHCH]*", "rev-vdW-DF2": [2.08, 3.1, -18.3, -12.6, -8.6], "r²SCAN+rVV10": [2.21, 3.34, -20.9, -14.7, -10.4], "optB88-vdW": [2.04, 2.93, -16.5, -11.1, -7.3], "RPBE": [2.17, 2.85, -15.6, -10.4, -6.7], "bonds_at_the_saddle": "Mo–C 3.40 Å", "log10_prefactor": 14.7}, {"step": "cyclo[CCHCHCHCH]* → CHCHCHCHC*", "rev-vdW-DF2": [-0.31, 0.82, 4.7, 6.1, 7.2], "r²SCAN+rVV10": [-0.44, 0.77, 5.2, 6.6, 7.5], "optB88-vdW": [-0.37, 0.81, 4.8, 6.2, 7.2], "RPBE": [-0.12, 0.84, 4.5, 5.9, 7.0], "bonds_at_the_saddle": "C–C 2.12 Å", "log10_prefactor": 13.4}, {"step": "Si3H8(g) → Si3H8*", "times": "2/3", "rev-vdW-DF2": [-0.55, 0.0, 4.9, 4.9, 4.8], "r²SCAN+rVV10": [-0.53, 0.0, 4.9, 4.9, 4.8], "optB88-vdW": [-0.64, 0.0, 4.9, 4.9, 4.8], "RPBE": [0.28, 0.28, -2.0, -1.3, -0.7]}, {"step": "CHCHCHCHC* → CHCHCHCH* + C*", "rev-vdW-DF2": [1.33, 2.41, -11.2, -6.8, -3.6], "r²SCAN+rVV10": [1.43, 2.61, -13.4, -8.5, -5.1], "optB88-vdW": [1.28, 2.3, -10.0, -5.8, -2.8], "RPBE": [1.16, 2.25, -9.6, -5.4, -2.4], "bonds_at_the_saddle": "C–C 2.89 Å", "log10_prefactor": 14.4}, {"step": "Si3H8* → SiH3SiH2SiH2* + H*", "times": "2/3", "rev-vdW-DF2": [-1.16, 0.3, 9.2, 9.6, 9.9], "r²SCAN+rVV10": [-1.33, 0.32, 9.0, 9.4, 9.8], "optB88-vdW": [-1.14, 0.39, 8.3, 8.8, 9.2], "RPBE": [-1.14, 0.46, 7.5, 8.2, 8.7], "bonds_at_the_saddle": "Si–H 1.66 Å", "log10_prefactor": 12.3}, {"step": "SiH3SiH2SiH2* → SiH3SiH2* + SiH2*", "times": "2/3", "rev-vdW-DF2": [-0.5, 0.61, 6.3, 7.4, 8.2], "r²SCAN+rVV10": [-0.6, 0.63, 6.1, 7.2, 8.0], "optB88-vdW": [-0.43, 0.67, 5.6, 6.8, 7.7], "RPBE": [-0.42, 0.72, 5.1, 6.5, 7.4], "bonds_at_the_saddle": "Si–Si 2.41 Å", "log10_prefactor": 12.8}, {"step": "CHCHCHCH* → CHCHCHC* + H*", "rev-vdW-DF2": [-0.33, 0.84, 5.6, 7.0, 7.9], "r²SCAN+rVV10": [-0.37, 0.98, 4.1, 5.8, 6.9], "optB88-vdW": [-0.36, 0.86, 5.4, 6.8, 7.8], "RPBE": [-0.28, 0.81, 6.0, 7.3, 8.2], "bonds_at_the_saddle": "C–H 1.52 Å", "log10_prefactor": 14.4}, {"step": "CHCHCHC* → CHCHCH* + C*", "rev-vdW-DF2": [1.12, 1.88, -6.5, -3.1, -0.7], "r²SCAN+rVV10": [1.16, 1.95, -7.2, -3.6, -1.1], "optB88-vdW": [1.08, 1.92, -6.8, -3.4, -0.9], "RPBE": [1.09, 1.98, -7.5, -3.9, -1.4], "bonds_at_the_saddle": "C–C 2.07 Å", "log10_prefactor": 13.5}, {"step": "CHCHCH* → C2H2* + CH*", "rev-vdW-DF2": [-0.21, 1.11, 1.6, 3.6, 5.0], "r²SCAN+rVV10": [-0.33, 1.17, 1.0, 3.1, 4.5], "optB88-vdW": [-0.18, 1.17, 1.0, 3.1, 4.6], "RPBE": [0.01, 1.26, 0.1, 2.3, 3.9], "bonds_at_the_saddle": "C–C 1.83 Å", "log10_prefactor": 13.4}, {"step": "SiH3SiH2* → SiH2* + SiH3*", "times": "2/3", "rev-vdW-DF2": [-0.49, 0.59, 6.3, 7.4, 8.2], "r²SCAN+rVV10": [-0.58, 0.6, 6.2, 7.3, 8.1], "optB88-vdW": [-0.42, 0.65, 5.6, 6.8, 7.7], "RPBE": [-0.38, 0.7, 5.2, 6.5, 7.4], "bonds_at_the_saddle": "Si–Si 2.40 Å", "log10_prefactor": 12.6}, {"step": "SiH3* → SiH2* + H*", "times": "2/3", "rev-vdW-DF2": [-0.35, 0.28, 8.9, 9.3, 9.6], "r²SCAN+rVV10": [-0.47, 0.24, 9.2, 9.6, 9.9], "optB88-vdW": [-0.28, 0.4, 7.5, 8.2, 8.7], "RPBE": [-0.2, 0.49, 6.6, 7.4, 8.0], "bonds_at_the_saddle": "Si–H 1.99 Å", "log10_prefactor": 11.7}, {"step": "SiH2* → SiH* + H*", "times": "2", "rev-vdW-DF2": [-0.22, 0.57, 6.9, 7.9, 8.6], "r²SCAN+rVV10": [-0.29, 0.65, 6.1, 7.3, 8.1], "optB88-vdW": [-0.13, 0.63, 6.4, 7.4, 8.2], "RPBE": [-0.25, 0.64, 6.2, 7.3, 8.1], "bonds_at_the_saddle": "Si–H 2.00 Å", "log10_prefactor": 13.0}, {"step": "SiH* → Si* + H*", "times": "2", "rev-vdW-DF2": [-0.4, 0.44, 8.8, 9.6, 10.1], "r²SCAN+rVV10": [-0.34, 0.53, 7.9, 8.8, 9.5], "optB88-vdW": [-0.42, 0.46, 8.6, 9.4, 10.0], "RPBE": [-0.44, 0.44, 8.8, 9.6, 10.1], "bonds_at_the_saddle": "Si–H 1.57 Å", "log10_prefactor": 13.4}, {"step": "CH* + C* → CHC*", "rev-vdW-DF2": [-0.61, 1.48, -2.4, 0.4, 2.3], "r²SCAN+rVV10": [-0.64, 1.64, -4.1, -1.1, 1.1], "optB88-vdW": [-0.55, 1.5, -2.6, 0.1, 2.1], "RPBE": [-0.65, 1.5, -2.6, 0.1, 2.1], "bonds_at_the_saddle": "C–C 1.85 Å", "log10_prefactor": 13.3}, {"step": "2 C* → C2*", "times": "1/2", "rev-vdW-DF2": [-0.5, 1.51, -2.4, 0.4, 2.3], "r²SCAN+rVV10": [-0.55, 1.57, -3.0, -0.2, 1.9], "optB88-vdW": [-0.42, 1.55, -2.9, 0.0, 2.0], "RPBE": [-0.57, 1.51, -2.4, 0.3, 2.3], "bonds_at_the_saddle": "C–C 1.92 Å", "log10_prefactor": 13.6}, {"step": "C2* + H* → CHC*", "times": "1/2", "rev-vdW-DF2": [-1.06, 1.01, 2.7, 4.5, 5.7], "r²SCAN+rVV10": [-1.11, 1.16, 1.0, 3.1, 4.6], "optB88-vdW": [-1.02, 1.01, 2.6, 4.5, 5.7], "RPBE": [-1.02, 1.08, 1.9, 3.8, 5.2], "bonds_at_the_saddle": "C–H 1.87 Å", "log10_prefactor": 13.3}, {"step": "CHC* + H* → C2H2*", "times": "3/2", "rev-vdW-DF2": [0.24, 1.21, 0.7, 2.9, 4.5], "r²SCAN+rVV10": [0.24, 1.29, -0.1, 2.3, 3.9], "optB88-vdW": [0.28, 1.27, 0.1, 2.4, 4.1], "RPBE": [0.26, 1.24, 0.5, 2.7, 4.3], "bonds_at_the_saddle": "C–H 1.77 Å", "log10_prefactor": 13.6}, {"step": "C2H2* → C2H2(g)", "times": "5/2", "rev-vdW-DF2": [2.32, 2.32, -6.7, -2.5, 0.4], "r²SCAN+rVV10": [2.58, 2.58, -9.5, -4.8, -1.5], "optB88-vdW": [2.24, 2.24, -5.8, -1.8, 1.1], "RPBE": [1.64, 1.64, 0.5, 3.5, 5.5], "log10_prefactor": 17.9}, {"step": "2 H* → H2*", "times": "13/6", "values": "as above"}, {"step": "H2* → H2(g)", "times": "13/6", "values": "as above"}, {"step": "Mo* → Mo(s)", "reaction_energy_eV": {"rev-vdW-DF2": -0.7, "r²SCAN+rVV10": -0.64, "optB88-vdW": -0.71, "RPBE": -0.48}}, {"step": "1/2 Mo(s) + Si* → 1/2 MoSi2(s)", "times": "2", "reaction_energy_eV": {"rev-vdW-DF2": -0.72, "r²SCAN+rVV10": -0.85, "optB88-vdW": -0.66, "RPBE": -0.72}}]}]}, "competing_reactions": {"fastest_steps_of_each_reactant_and_ligand": {"MoH2Cp2*": [{"step": "MoH2Cp2* → MoHCp2* + H*", "values": "as above"}, {"step": "MoH2Cp2* → MoH2Cp2(g)", "rev-vdW-DF2": [1.34, 1.34, 3.9, 6.2, 7.8], "r²SCAN+rVV10": [1.46, 1.46, 2.6, 5.2, 6.9], "optB88-vdW": [1.41, 1.41, 3.2, 5.6, 7.3], "RPBE": [0.1, 0.1, 13.0, 13.1, 13.1], "log10_prefactor": 18.0}, {"step": "MoH2Cp2* + H* → MoHCp2* + H2*", "rev-vdW-DF2": [0.07, 0.94, 3.1, 4.8, 5.9], "r²SCAN+rVV10": [0.14, 1.11, 1.4, 3.3, 4.7], "optB88-vdW": [0.11, 0.96, 2.9, 4.6, 5.8], "RPBE": [0.51, 1.01, 2.4, 4.2, 5.4], "bonds_at_the_saddle": "Mo–H 2.13 Å, H–H 0.92 Å", "log10_prefactor": 13.1}], "Si3H8*": [{"step": "Si3H8* → Si3H8(g)", "rev-vdW-DF2": [0.55, 0.55, 11.2, 12.0, 12.6], "r²SCAN+rVV10": [0.53, 0.53, 11.4, 12.2, 12.7], "optB88-vdW": [0.64, 0.64, 10.1, 11.2, 11.8], "RPBE": [-0.28, 0.0, 13.0, 13.1, 13.1], "log10_prefactor": 16.8}, {"step": "Si3H8* → SiH3SiH2SiH2* + H*", "values": "as above"}, {"step": "Si3H8* → SiH3SiHSiH3* + H*", "rev-vdW-DF2": [-1.22, 0.38, 8.6, 9.2, 9.6], "r²SCAN+rVV10": [-1.37, 0.33, 9.1, 9.6, 10.0], "optB88-vdW": [-1.2, 0.46, 7.7, 8.5, 9.0], "RPBE": [-1.22, 0.43, 8.1, 8.8, 9.3], "bonds_at_the_saddle": "Si–H 1.67 Å", "log10_prefactor": 12.6}], "(Cp)*": [{"step": "(Cp)* → cyclo[CCHCHCHCH]* + H*", "rev-vdW-DF2": [-0.09, 1.48, -0.1, 2.4, 4.2], "r²SCAN+rVV10": [-0.15, 1.57, -1.1, 1.6, 3.5], "optB88-vdW": [-0.03, 1.52, -0.5, 2.1, 3.9], "RPBE": [0.04, 1.42, 0.5, 2.9, 4.6], "bonds_at_the_saddle": "C–H 1.54 Å", "log10_prefactor": 15.5}]}, "the_precursor_alone": {"about": "One dose and purge of the precursor on the clean face at 400 °C, in rev-vdW-DF2's simulation.", "gases_given_off_less_taken_up_per_nm2": {"MoH2Cp2(g)": -3.2, "CpH(g)": 3.2, "H2(g)": 1.7}, "left_on_each_nm2": {"Mo(Cp)*": 2.9, "Mo(cyclo[CCHCHCHCH])*": 0.28, "H*": 0.14}, "one_of_its_routes": "MoH2Cp2(g) → Mo(Cp)* + CpH(g) + 1/2 H2(g)", "steps": [{"step": "MoH2Cp2(g) → MoH2Cp2*", "values": "as above"}, {"step": "MoH2Cp2* → MoHCp2* + H*", "values": "as above"}, {"step": "MoHCp2* → MoCp2* + H*", "values": "as above"}, {"step": "MoCp2* → Mo(Cp)* + (Cp)*", "values": "as above"}, {"step": "(Cp)* + H* → CpH*", "values": "as above"}, {"step": "CpH* → CpH(g)", "values": "as above"}, {"step": "2 H* → H2*", "times": "1/2", "values": "as above"}, {"step": "H2* → H2(g)", "times": "1/2", "values": "as above"}]}, "by_thermodynamics": {"about": "Each reactant's most favourable overall reaction by itself or with the film, whatever its rate, among the calculated solids and this network's gases, by rev-vdW-DF2's free energy at 300 °C.", "MoH2Cp2": {"reaction": "2 MoSi2(s) + MoH2Cp2(g) → 3 MoC(s) + 4 SiC(s) + 3 CH4(g)", "electronic energy, and free energy at 200, 300 and 400 °C with each gas at 1 bar, in eV": {"rev-vdW-DF2": [-5.44, -6.57, -6.76, -6.95], "r²SCAN+rVV10": [-5.77, -6.89, -7.08, -7.28], "optB88-vdW": [-6.06, -7.18, -7.37, -7.57], "RPBE": [-3.39, -4.51, -4.71, -4.9]}, "agreement": "The functionals agree on the sign at 300 °C, where they differ by up to 2.66 eV, or 41% of its mean size."}, "Si3H8": {"reaction": "Si3H8(g) → 3 Si(s) + 4 H2(g)", "electronic energy, and free energy at 200, 300 and 400 °C with each gas at 1 bar, in eV": {"rev-vdW-DF2": [-0.87, -2.29, -2.55, -2.82], "r²SCAN+rVV10": [-0.72, -2.15, -2.41, -2.68], "optB88-vdW": [-0.78, -2.2, -2.47, -2.74], "RPBE": [-0.21, -1.63, -1.89, -2.16]}, "agreement": "The functionals agree on the sign at 300 °C, where they differ by up to 0.66 eV, or 28% of its mean size."}}, "decomposition_in_the_gas": {"method": "Single points in Gaussian bases in our DFT code, on PBE0-D3(BJ) structures, for the single steps that a search with the learned potential OrbMol-v2 found likeliest. Saddles have transition-state theory's rates, and bonds that break without one a ceiling, from rejoining at every collision. The rates are for 10 Pa of the vapour in 100 Pa of N2, and are forward ones alone, so less is lost where the products rejoin. Surfaces, chains and routes of several steps aren't counted, and can be far faster. Against 5 measured rates of silanes' and aluminium alkyls' eliminations at high pressure, the rates were off by a mean factor of 18.1 in ωB97M-V, 19.8 in PBE0-D3(BJ) and 86.0 in r²SCAN-D4. As free-energy barriers, in ωB97M-V, 8 differences between them of over 0.2 eV (0.68 on average) were 29% off, and 100% had the right sign. So ωB97M-V missed our pass mark (tenfold, with differences under 50% off and 85% right in sign). No transition metal's rate was checked, nor the slowing at low pressure. These rates aren't in the simulation.", "MoH2Cp2": {"fastest_at_400_°C": "MoH2Cp2 → MoCp2 + H2", "doubts": ["Some of these results are doubtful; see the notes after them."], "log10 of a ceiling on the calculated channels' forward rate per second at 200, 300 and 400 °C": {"ωB97M-V": [-1.3, 1.6, 3.7], "PBE0-D3(BJ)": [-1.9, 1.2, 3.3], "r²SCAN-D4": [-2.4, 0.8, 3.0], "ωB97M(2)": [-4.0, -0.6, 1.8]}, "notes_on_the_results": {"doubts": ["The fastest channel, MoH2Cp2 → MoCp2 + H2, needs a change of spin, so its real rate may be lower by many powers of ten.", "CCSD(T)'s barrier of MoH2Cp2 → MoCp2 + H2 isn't given, as its restricted orbitals can't hold opposed spins."]}}, "Si3H8": {"fastest_at_400_°C": "Si3H8 → SiH3SiH + SiH4", "log10 of a ceiling on the calculated channels' forward rate per second at 200, 300 and 400 °C": {"ωB97M-V": [-6.4, -2.3, 0.6], "PBE0-D3(BJ)": [-8.8, -4.2, -1.2], "r²SCAN-D4": [-8.9, -4.2, -1.1], "ωB97M(2)": [-6.9, -2.7, 0.2], "CCSD(T)": [-7.0, -2.7, 0.2]}}}}, "simulated_growth": {"about": "Simulated every 25 °C. Growth is the metal's atoms a nm² in the last cycle, and counts from 0.15. It's unlimited, as in chemical vapour deposition, if it's over 30 or if a dose of the precursor by itself still deposits over a quarter as much after 200 to 1,900 s of it, on the shared steps, which lack any traps or routes that this cycle's add. That deposit may then still be changing, by tenfold or more. What one reactant deposits otherwise is named at about that share, and etching is a net loss of the metal. Such rates assume an endless supply of gas. Self-limited growth needn't be saturated, since the cycle may clear the residues that stop a reactant by itself. A window is where growth is self-limited, the metal's share of the deposit is within 9 at.% of the film's, the precursor doesn't go on depositing with its residues, and no foreign solid is named. One is named only if it's favoured at the end of every dose (in unlimited growth, of the precursor's), among the elements and the incomplete set of compounds, nearly all binary, that were calculated. The face also has to hold over one atom a nm² of each of its foreign elements, even if only in whole ligands, so a solid may be favoured within a window too. Of several, the one that gains most for each of its atoms is named, though another may be more stable. All four functionals put every checked deposition from a halide, a carbonyl or RuO4 too far uphill, by about half of its enthalpy's mean size, so a lack of growth, or etching, may be false even where they agree.", "doubt": "Any metal from the precursor by itself grows at this compound face's rates, though it would soon cover the face, so such growth may be false. The precursor's carbon has no sink in the model's main runs, so any that stays shuts the face, and limits the growth by assumption. A lack of deposition by the precursor alone, or a window's upper end, is therefore no sign that it's stable. In the other limit, if its carbon can also become graphite with no barrier, which may be too easy, the precursor alone still stops up to 650 °C in rev-vdW-DF2. Other residues, or fragments that don't reach bare C, can still shut the face, so that is no sign of stability either. Near or below the simulated amounts of Si*, DFT's layers rebuild the face or react, so their saturation is unsure, and a real face may go on reacting.", "rev-vdW-DF2": {"outcomes": {"50 to 225 °C": "no growth of MoSi2", "250 to 450 °C": "no growth of MoSi2, with solid SiC favoured", "475 to 550 °C": "no growth of MoSi2, with solid C favoured", "575 to 625 °C": "no growth of MoSi2, with solid SiC favoured", "650 °C": "self-limited growth, with solid SiC favoured"}, "°C": [100, 150, 200, 250, 300, 350, 400], "Mo in a cycle": [0, 0, 0, 0, 0, 0, 0], "Si in a cycle": [0, 0, 0, 0, 0, 0, 0], "Mo from the precursor alone, with no sink for its carbon": [0, 0, 0, 0, 0, 0, 0], "Mo from the precursor alone, if its residues can form solids, and its carbon graphite, with no barrier": [0, 0, 0, 0, 0, 0, 0], "C left in broken ligands by its first dose": [8.3, 2.8, 0.47, 0.051, 0.022, 0.15, 1.5], "at_400_°C_where_the_cycles_give_no_growth": {"left_on_each_nm2": {"Si*": 16, "Mo(cyclo[CCHCHCHCH])*": 3.2, "Mo(Cp)*": 0.052}, "most_limiting_step": "The face is still slowly filling with C, of which the doses remove less than they bring."}}, "r²SCAN+rVV10": {"outcomes": {"50 to 250 °C": "no growth of MoSi2", "275 to 650 °C": "no growth of MoSi2, with solid SiC favoured"}, "°C": [100, 150, 200, 250, 300, 350, 400], "Mo in a cycle": [0, 0, 0, 0, 0, 0, 0], "Si in a cycle": [0, 0, 0, 0, 0, 0, 0], "Mo from the precursor alone, with no sink for its carbon": [0, 0, 0, 0, 0, 0, 0], "Mo from the precursor alone, if its residues can form solids, and its carbon graphite, with no barrier": [0, 0, 0, 0, 0, 0, 0], "C left in broken ligands by its first dose": [11, 4.5, 1.0, 0.14, 0.017, 0.026, 0.23], "at_400_°C_where_the_cycles_give_no_growth": {"left_on_each_nm2": {"Si*": 17, "Mo(cyclo[CCHCHCHCH])*": 3.1, "Mo(Cp)*": 0.17, "H*": 0.05}}}, "optB88-vdW": {"outcomes": {"50 to 200 °C": "no growth of MoSi2", "225 to 575 °C": "no growth of MoSi2, with solid SiC favoured", "600 °C": "self-limited growth, with solid SiC favoured", "625 to 650 °C": "self-limited growth, with solid SiC favoured; the precursor by itself deposits more if its residues can form MoC"}, "°C": [100, 150, 200, 250, 300, 350, 400], "Mo in a cycle": [0, 0, 0, 0, 0, 0, 0], "Si in a cycle": [0, 0, 0, 0, 0, 0, 0], "Mo from the precursor alone, with no sink for its carbon": [0, 0, 0, 0, 0, 0, 0], "Mo from the precursor alone, if its residues can form solids, and its carbon graphite, with no barrier": [0, 0, 0, 0, 0, 0, 0], "C left in broken ligands by its first dose": [8.4, 3.2, 0.57, 0.034, 0.0064, 0.059, 0.6], "at_400_°C_where_the_cycles_give_no_growth": {"left_on_each_nm2": {"Si*": 16, "Mo(cyclo[CCHCHCHCH])*": 3.2, "Mo(Cp)*": 0.071, "H*": 0.051}, "most_limiting_step": "Mo(cyclo[CCHCHCHCH])* → Mo* + cyclo[CCHCHCHCH]*, in the dose and purge of Si3H8. Its barrier on the bare face is 2.93 eV. Made ten times faster both ways, it raises the growth a few cycles later from 3.5e-06 to 3.5e-05, the most of 4 tried that pile up no residue. Over the last 20 of 200 more cycles the mean growth is 3.5e-05 with that haste, and 3.5e-06 without. It makes a bare adatom, which real growth may not need."}}, "RPBE": {"outcomes": {"50 to 400 °C": "no growth of MoSi2", "425 to 450 °C": "no growth of MoSi2, with solid SiC favoured", "475 to 550 °C": "no growth of MoSi2, with solid C favoured", "575 to 650 °C": "no growth of MoSi2"}, "°C": [100, 150, 200, 250, 300, 350, 400], "Mo in a cycle": [0, 0, 0, 0, 0, 0, 0], "Si in a cycle": [0, 0, 0, 0, 0, 0, 0], "Mo from the precursor alone, with no sink for its carbon": [0, 0, 0, 0, 0, 0, 0], "Mo from the precursor alone, if its residues can form solids, and its carbon graphite, with no barrier": [0, 0, 0, 0, 0, 0, 0], "C left in broken ligands by its first dose": [0, 0, 0, 0, 0, 0, 0.0072], "at_400_°C_where_the_cycles_give_no_growth": {"left_on_each_nm2": {"Si*": 1.2, "Mo(cyclo[CCHCHCHCH])*": 0.12}}}, "rev-vdW-DF2, if every adsorbate crowds every other": {"50 to 200 °C": "no growth of MoSi2", "225 to 450 °C": "no growth of MoSi2, with solid SiC favoured", "475 to 625 °C": "no growth of MoSi2, with solid C favoured", "650 °C": "self-limited growth, with solid C favoured"}}, "one_simulated_cycle": {"about": "Cycle 8 of rev-vdW-DF2's simulation at 650 °C, on each nm². Only the largest amounts are given.", "doses": [{"dose": "MoH2Cp2", "gases_given_off_less_taken_up": {"C2H2(g)": 0.51, "H2(g)": 0.34, "MoH2Cp2(g)": -0.32, "CpH(g)": 0.21}, "left_after_its_purge": {"Si*": 14, "Mo(cyclo[CCHCHCHCH])*": 3.1}, "change_in_solids": {"MoSi2(s)": 0.1}}, {"dose": "Si3H8", "gases_given_off_less_taken_up": {"H2(g)": 0.71, "C2H2(g)": 0.54, "Si3H8(g)": -0.21, "CpH(g)": 0.0072}, "left_after_its_purge": {"Si*": 14, "Mo(cyclo[CCHCHCHCH])*": 2.9}, "change_in_solids": {"MoSi2(s)": 0.21}}]}, "simulated_window_up_to_400_°C": {"rev-vdW-DF2": "none", "r²SCAN+rVV10": "none", "optB88-vdW": "none", "RPBE": "none", "agreement": "No functional has one.", "rev-vdW-DF2, if every adsorbate crowds every other": "none"}}